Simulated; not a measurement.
{"formula": "SnS2", "space_group": "Fd-3m", "property": "point defect", "of": {"defect": "F on S's site"}, "method": {"name": "HSE06 supercell at one k-point, with the atoms held where r²SCAN left them after a search in PBEsol, and corrected for its size", "program": "VASP 6.6.1, with our DFT code for the band gap and the permittivities, and pydefect 0.10.1 for the correction", "known_error": "Twenty donors' levels were 0.13 eV from measured ones on average, but the eight deeper than 0.1 eV were 0.3 off and the worst 1.2."}, "notes": ["Charges from +1 to −1 were calculated, in a supercell of 48 atoms whose images lie 10.4 Å apart. There, at one mean-value k-point, away from Γ, VASP relaxed nine defect structures with PBEsol, and then, with r²SCAN, the best at each charge that the defect held. A relaxation stops, often at its first step in the second functional, once it is predicted to gain under 4 meV more in the first or 8 meV in the second, and that gain is counted. One that runs out of steps may have up to 50 meV left. The size correction (after Kumagai and Oba) uses a static permittivity of 12.6.", "VASP then ran HSE06 on four of the defect's structures and on the perfect cell, with the atoms held. Those are the states that were stable in r²SCAN or might become so, and the hybrid hasn't tested any other charge. The valence-band top is the perfect cell's highest level, moved by r²SCAN's step from its k-point to the true top, and the gap of 2.1 eV is HSE06's by our DFT code. These values leave out spin–orbit coupling, which hardly changes the ground state's gap.", "Only the nearest neighbours are listed, so longer bonds may be left out.", "A shallow level's depth isn't the hybrid's own, since the model takes its mass and permittivity from the study in r²SCAN.", "The remaining notes are on the crystal's structure and ground state.", "The gap in r²SCAN is typically 20 to 30% too narrow, by our tests."], "caution": "Some of these results are doubtful; see the notes after them.", "structure": {"origin_choice": 2, "cell": {"a": 10.44}, "sites": [["Sn", "16c", 0, 0, 0], ["S", "32e", 0.2469, 0.2469, 0.2469]], "relaxed_in": "r²SCAN", "starting_structure": "a calculated one from the Materials Project"}, "values": {"host_band_gap_eV": 2.08, "stable_charges": [1, 0], "further_charges_may_be_stable": true, "transition_levels": [{"charges": "+1/0", "above_valence_band_eV": 2.03, "below_conduction_band_eV": 0.04, "kind": "shallow donor"}]}, "ground_state": {"method": "r²SCAN", "program": "our DFT code", "energy_above_hull_meV_per_atom": 0, "magnetic_order": "none"}, "notes_on_the_results": {"notes": ["As the Fermi level rises through the gap, the defect's charge goes from +1 to 0. (+1/0) is shallow: no deeper state of its electron was found, and a hydrogen-like model with a calculated band mass of 0.5 free-electron masses binds it by roughly 0.043 eV. No negative state was found to be stable in the gap (but no starting structure put a second electron into the first one's distortion).", "Counting from the valence-band top, the study from r²SCAN's energies, in the same gap, has (+1/0) at 1.92 eV. That study's energy at a charge of 0 isn't plain r²SCAN's, whose self-interaction tends to spread a carrier. The trapped electron's energy is taken from its orbital, as calculated in the same structure without that carrier. Not all of that study's levels are settled.", "At a charge of +1, it has 3 Sn at 2.34 to 2.44 Å, where S had 3 Sn at 2.58 Å, and lies 0.5 Å off the site.", "At a charge of −1 the extra electrons spread widely from each of the search's usual starting structures that settled in PBEsol, whose conduction band lies too low. So two distorted starting structures were relaxed again at a k-point where that band lies 0.50 eV higher. The lowest structure that kept those electrons localised was relaxed in r²SCAN at the usual k-point, and kept them there too.", "Another form of this crystal is 4 meV per atom lower, so this one may be unstable to a distortion that this supercell can't hold."]}, "run_times": {"this_property": ["Our DFT code, HSE06 single point (12 atoms, 3×3×3 k-mesh): 15 s on 16 vCPUs (AMD EPYC).", "Our DFT code, HSE06 single point with band energies (12 atoms, 3×3×3 k-mesh, bands at 1 k-point): 16 s on 16 vCPUs (AMD EPYC).", "Our DFT code, r²SCAN single point with band energies (12 atoms, 4×4×4 k-mesh, bands at 4 k-points): 7 s on 4 vCPUs (Intel Xeon 6975P-C).", "Our DFT code, r²SCAN DFPT Γ-point phonons, permittivity and Born charges with their ground state (12 atoms, 4×4×4 k-mesh, further k-points of its own for the field's response): 62 s on 4 vCPUs (Intel Xeon 6975P-C).", "pydefect, finite-size charge corrections, 17 runs: 2 to 4 s each on 4 vCPUs, summing to 44 s.", "Its runs, timed or not, include those on the perfect crystal, and the semilocal search for the defect's structures."]}}